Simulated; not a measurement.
{"formula": "Ba7Nb3O15", "space_group": "P1", "property": "band gap and magnetic moments under pressure", "method": {"name": "r²SCAN, from cells of slightly less and more volume with the shape and atoms relaxed, at 0 K", "program": "dft", "known_error": "In our tests of r²SCAN on nine mostly stiff crystals without moments, the gap's dE/d ln V was on average 1.0 eV from the measured one and its dE/dP 7 meV per GPa, though a soft crystal's error per GPa can be many times that, and those tests say nothing of a magnet's slopes."}, "notes": ["The remaining notes are on the crystal's structure and ground state.", "Where the moments lie on non-metals, the gap in r²SCAN can be far narrower than a hybrid functional's.", "r²SCAN can choose the wrong magnetic order, or give one to a crystal that really has none."], "caution": "Some of these results are doubtful; see the notes after them.", "values": {"gap_slope_with_pressure_meV_per_GPa": 3.4, "gap_slope_with_log_volume_eV": -0.26, "least_direct_gap_slope_with_log_volume_eV": 0.14, "log_moment_slope_with_log_volume": null, "hydrostatic_bulk_modulus_GPa": 76.9}, "structure": {"cell": {"a": 8.987, "b": 10.663, "c": 10.738, "alpha": 79.07, "beta": 63.9, "gamma": 64.6}, "sites": [["Ba", "1a", 0, 0, 0], ["Ba", "1a", -0.0061, 0.9224, 0.6448], ["Ba", "1a", 0.0995, 0.124, 0.2633], ["Ba", "1a", 0.1675, 0.3265, 0.835], ["Ba", "1a", 0.1804, 0.474, 0.1773], ["Ba", "1a", 0.3098, 0.5252, 0.4304], ["Ba", "1a", 0.4077, 0.7284, 0.0633], ["Ba", "1a", 0.4175, 0.9207, 0.6449], ["Ba", "1a", 0.515, 0.1332, 0.2737], ["Ba", "1a", 0.6437, 0.1739, 0.5265], ["Ba", "1a", 0.6579, 0.3199, 0.8681], ["Ba", "1a", 0.7372, 0.5119, 0.4432], ["Ba", "1a", 0.822, 0.6483, 0.7046], ["Ba", "1a", 0.8401, 0.7231, 0.054], ["Nb", "1a", 0.0919, 0.2233, 0.5716], ["Nb", "1a", 0.3157, 0.6141, 0.7525], ["Nb", "1a", 0.4338, 0.8236, 0.3511], ["Nb", "1a", 0.5085, 0.0332, 0.9501], ["Nb", "1a", 0.7314, 0.4246, 0.1328], ["Nb", "1a", 0.9431, 0.8243, 0.3522], ["O", "1a", 0.0545, 0.7586, 0.1591], ["O", "1a", 0.0704, 0.0913, 0.7311], ["O", "1a", 0.1409, 0.5768, 0.7048], ["O", "1a", 0.1515, 0.8246, 0.3567], ["O", "1a", 0.1614, 0.2972, 0.3822], ["O", "1a", 0.1377, 0.7887, 0.8294], ["O", "1a", 0.2693, 0.0048, 0.4432], ["O", "1a", 0.2915, 0.0185, 0.9771], ["O", "1a", 0.293, 0.5013, 0.9078], ["O", "1a", 0.3316, 0.1895, 0.5641], ["O", "1a", 0.3813, 0.2019, 0.0794], ["O", "1a", 0.3588, 0.7329, 0.5355], ["O", "1a", 0.4529, 0.9158, 0.1682], ["O", "1a", 0.4394, 0.4448, 0.6252], ["O", "1a", 0.4964, 0.4508, 0.1368], ["O", "1a", 0.5329, 0.1472, 0.7958], ["O", "1a", 0.5395, 0.6443, 0.2601], ["O", "1a", 0.536, 0.6278, 0.7181], ["O", "1a", 0.6429, 0.8229, 0.3479], ["O", "1a", 0.6884, 0.8589, 0.8747], ["O", "1a", 0.6594, 0.3518, 0.3224], ["O", "1a", 0.6792, 0.0709, 1.0033], ["O", "1a", 0.7525, 0.5566, 0.9732], ["O", "1a", 0.7711, 0.8898, 0.5436], ["O", "1a", 0.8507, 0.0158, 0.2854], ["O", "1a", 0.879, 0.2661, 0.0233], ["O", "1a", 0.9118, 0.4613, 0.1614], ["O", "1a", 0.9026, 0.1962, 0.5471], ["O", "1a", 0.9502, 0.3817, 0.6817], ["O", "1a", 0.9706, 0.6329, 0.4172]], "relaxed_in": "r²SCAN", "starting_structure": "a guess, made by putting other elements into another crystal's structure, and relaxing or resizing it with learned potentials"}, "ground_state": {"method": "r²SCAN", "program": "dft", "energy_above_hull_meV_per_atom": 24, "band_gap_eV": 0.97, "magnetic_order": "ferromagnetic", "kind_of_order_is_decided_in_this_method": false}, "notes_on_the_results": {"notes": ["With 2% less and more volume (steps of 0.02 in ln V), and the shape and atoms relaxed, in the same magnetic order, the pressure changes by +1.63 and −1.44 GPa, which is a bulk modulus of 76.9 GPa. Each 1% of volume changes a by 0.29%, b by 0.28% and c by 0.36%, and the angles too.", "The r²SCAN gap changes by +9 meV when squeezed and by −2 meV when stretched, so dE/d ln V is −0.26 eV and dE/dP is 3.4 meV per GPa. The two sides differ, so that slope is rough.", "The least direct gap changes by −2 meV when squeezed and by +4 meV when stretched, so its dE/d ln V is 0.14 eV and its dE/dP is −1.8 meV per GPa.", "The moments are too weak for a slope, at 0.048 μB per atom. From the squeezed cell to the stretched one, the integral of the spin density's size is 0.048, 0.048 and 0.048 μB per atom.", "A slope of under 1 eV in the volume is within the method's error, so even its sign is unsure.", "The remaining notes are on the crystal's structure and ground state.", "The magnetic order is undecided, since the lowest states are too close to rank with confidence."]}, "run_times": {"this_property": ["r²SCAN relaxation in a fixed cell, 9 runs (50 atoms, 72 k-points, spin-polarised): from 5.2 min (4 steps) to 12 min (9 steps) on 16 vCPUs (AMD EPYC), summing to 87 min.", "r²SCAN single point with band energies, 3 runs (50 atoms, 72 k-points, spin-polarised): from 2.9 min to 7.3 min (both of those: bands at 68 k-points) on 16 vCPUs (AMD EPYC), summing to 15 min.", "Together these used 27 vCPU-hours."]}}